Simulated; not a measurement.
{"formula": "RuGa", "space_group": "Pm-3m", "property": "relaxed structure and ground state", "method": {"name": "HSEsol", "program": "dft", "in_general": "The crystal is relaxed with density functional theory in a plane-wave PAW code, using HSEsol, a hybrid of PBEsol with a quarter of exact exchange at short range, with spin. DFT starts from a learned potential's guess (PET-MAD or PET-OMat) where that lies near the starting structure, and from the starting structure too where the guess goes far. A few collinear magnetic orders are tried wherever a moment survives, and the relaxation keeps the starting symmetry unless such an order lowers it. All this is at 0 K, for perfectly ordered crystals, without zero-point energy, spin–orbit coupling, a Hubbard U or long-range dispersion forces. Here r²SCAN relaxes each crystal first and searches its magnetic orders. HSEsol then relaxes it again on a coarser k-mesh, and its energy is corrected to the usual mesh by the change that r²SCAN shows between the two. In HSE06, where we tested it, that leaves an error of about 2 meV per atom in an insulator, and up to 20 in a metal. Where both functionals give a crystal no moments and a gap of over 0.15 eV, and r²SCAN shows that the coarser mesh displaces its structure, that is corrected in the same way.", "caveats": ["HSEsol keeps HSE06's screening length, which HSE06's authors chose partly by its agreement with 13 solids' measured band gaps."]}, "notes": ["HSEsol began from r²SCAN's result, and ran on a coarser k-mesh. Its energy is corrected to the usual mesh by the change that r²SCAN shows between the two, which in a metal leaves it uncertain by 5 to 20 meV per atom."], "structure": {"cell": {"a": 2.97}, "sites": [["Ru", "1a", 0, 0, 0], ["Ga", "1b", 0.5, 0.5, 0.5]], "relaxed_in": "HSEsol", "starting_structure": "a measured one from the Crystallography Open Database", "before_relaxation": {"space_group": "Pm-3m", "cell": {"a": 3.01}, "sites": [["Ru", "1a", 0, 0, 0], ["Ga", "1b", 0.5, 0.5, 0.5]]}}, "values": {"volume_Å3_per_atom": 13.1, "density_g_per_cm3": 10.83, "formation_energy_eV_per_atom": -0.454, "band_gap_eV": 0.0, "magnetic_order": "ferromagnetic", "net_spin_moment_μB_per_formula_unit": 0.23, "largest_atomic_spin_moment_μB": 0.22}, "measured": ["Measured at an unlisted temperature: a = 3.010 Å (Monatshefte für Chemie 94, 838, 1963; COD 1523920). The relaxed volume is 3.9% smaller."], "notes_on_the_results": {"notes": ["Relaxed RuGa: space group Pm-3m, 2 atoms in the primitive cell, 13.10 Å³ per atom, 10.83 g/cm³", "Neighbours: Ru has 8 Ga at 2.57 Å and 6 Ru at 2.97 Å. Ga has 8 Ru at 2.57 Å and 6 Ga at 2.97 Å.", "Formation energy: −0.454 eV per atom, from hcp Ru (space group P6_3/mmc) and α-Ga (space group Cmce).", "Magnetism: ferromagnetic, with a net moment of 0.23 μB per formula unit (μ₀M = 0.101 T). The moments within atomic spheres, whose radii are about 0.4 of each atom's shortest bond and so grow with it, are Ru 0.22 μB. r²SCAN gives smaller moments or none. These came from a start with parallel high spins in HSEsol, which ended 4 meV per atom below its run from r²SCAN's state, before any atom moved. Opposed spins of that size weren't tried, so they may lie lower.", "r²SCAN had relaxed the crystal to 13.48 Å³ per atom.", "Band gap (HSEsol): none, so it is a metal."]}, "run_times": {"this_calculation": ["r²SCAN single point, 14 runs: from 2 s (2 atoms, 2,048 k-points, light settings) to 35 s (4 atoms, 1,024 k-points, spin-polarised, light settings) on 4 vCPUs, summing to 2.7 min.", "r²SCAN relaxation, 4 runs (2 atoms): from 6 s (3,456 k-points, 3 steps) to 70 s (8,788 k-points, spin-polarised, 4 steps) on 4 vCPUs (Intel Xeon), summing to 2.5 min.", "HSEsol single point, 3 runs (2 atoms, 1,458 k-points): from 16 s to 93 s (spin-polarised) on 16 vCPUs, summing to 2.9 min.", "HSEsol relaxation, 2 runs (2 atoms, 1,458 k-points, 5 steps): 65 s and 3.1 min (spin-polarised) on 16 vCPUs (AMD EPYC).", "Together these used 2.3 vCPU-hours."]}}